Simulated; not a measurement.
{"formula": "C2H7N3S", "space_group": "P2_1/c", "property": "effective masses", "method": {"name": "r²SCAN+rVV10 without spin–orbit coupling or phonons, as the bare bands' conductivity masses, averaged over each edge's carriers at 300 K", "program": "The DFT code and BoltzTraP2 26.3.1"}, "notes": ["A carrier's mass is the harmonic mean over directions.", "The distance to the next band is the least at one k-point, among the states within 0.1 eV of the edge.", "Coordinates of k are in the reciprocal axes of the conventional cell.", "The remaining notes are on the crystal's structure and ground state.", "In a crystal of molecules, the gap in r²SCAN+rVV10 was typically 35 to 45% narrower than by G₀W₀ in our tests."], "caution": "Some of these results are doubtful; see the notes after them.", "values": {"electron_mass_mₑ": 2.9, "electron_masses_by_direction_mₑ": {"at 7° from c": 1.7, "along b": 2.9, "at 7° from the normal to the bc plane": 7.6}, "electron_density_of_states_mass_mₑ": 4.4, "effective_density_of_conduction_states_at_300_K_per_cm3": 2.3e+20, "conduction_bottom_at": "near k = (0.3, 0, 0.14)", "distance_to_the_next_conduction_band_eV": 0.04, "hole_mass_mₑ": 5.3, "hole_masses_by_direction_mₑ": {"along b": 4.2, "at 12° from c": 4.6, "at 12° from the normal to the bc plane": 9.4}, "hole_density_of_states_mass_mₑ": 6.6, "effective_density_of_valence_states_at_300_K_per_cm3": 4.2e+20, "valence_top_at": "near k = (0.49, 0.14, −0.02)", "distance_to_the_next_valence_band_eV": 0.0}, "structure": {"cell": {"a": 8.546, "b": 5.867, "c": 11.735, "beta": 127.86}, "sites": [["C", "4e", 0.1394, 0.0578, 0.4254], ["C", "4e", 0.3047, 0.6415, 0.8388], ["H", "4e", -0.0166, 0.0388, 0.3786], ["H", "4e", 0.0394, 0.6275, 0.3974], ["H", "4e", 0.1597, 0.2096, 0.3829], ["H", "4e", 0.2283, 0.0736, 0.5428], ["H", "4e", 0.2675, 0.6498, 0.5504], ["H", "4e", 0.3548, 0.5181, 0.3732], ["H", "4e", 0.4533, 0.6487, 0.2955], ["N", "4e", 0.1853, 0.6464, 0.4404], ["N", "4e", 0.2028, 0.6429, 0.8918], ["N", "4e", 0.3806, 0.6606, 0.3383], ["S", "4e", 0.3295, 0.0993, 0.2687]], "relaxed_in": "r²SCAN+rVV10", "starting_structure": "a measured one from the Crystallography Open Database"}, "ground_state": {"method": "r²SCAN+rVV10", "program": "dft", "energy_above_hull_meV_per_atom": 158, "magnetic_order": "none"}, "notes_on_the_results": {"notes": ["The remaining notes are on the crystal's structure and ground state.", "Its volume ends 7% smaller than in the measured structure from which it began. The calculation leaves out thermal and zero-point expansion."], "on_the_method": {"known_error": "We have no test on crystals of molecules or on bands as narrow as its holes', whose masses depend strongly on the functional, and whose real carriers often hop as small polarons."}}, "run_times": {"this_property": ["r²SCAN+rVV10 single point with band energies, 7 runs (52 atoms, 24 k-points): from 5 s (bands at 2 k-points) to 31 s (bands at 320 k-points) on 16 vCPUs, summing to 2.3 min.", "BoltzTraP2, band interpolation and Boltzmann transport (52 atoms, 11 bands, 588 irreducible k-points): 17 s on 4 vCPUs (AMD EPYC).", "Together these used 38 vCPU-minutes."]}}